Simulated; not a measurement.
{"formula": "Pa2Co4GaP3", "space_group": "P-4m2", "property": "relaxed structure and formation energy", "method": {"name": "r²SCAN", "program": "dft", "known_error": "On compounds of Pa to Cm in our tests, with or without rVV10, it missed over 50 measured formation enthalpies by 0.07 to 0.08 eV per atom and 147 volumes by 2.2% on average. Its competing phases and elements may have used any of our builds. Put on one zero, their energies agreed within 0.13 meV per atom in nine of ten, but about one magnetic run in fifty ended in another state."}, "notes": ["A learned potential took the relaxation's first steps, and DFT finished it. No distortion of lower symmetry was looked for, except any that an order of spins or orbitals brings, so the crystal may be unstable against one.", "The values with spin–orbit coupling rest on a further run, with no atom moved and the spins started along c. All the others leave it out. With Pa to Cm we haven't tested the coupling's effect on the formation energy against measurement, and it can differ much between functionals and between programs.", "The hull is built from a list of measured and predicted phases of these elements, in the same method. Most of those were relaxed by a learned potential and then loosely by DFT, which in a few left the potential's cell as it was.", "In our tests the cohesive energies of 22 transition metals missed by 0.4 eV per atom on average, and a compound carries its elements' errors in proportion.", "In our tests the cohesive energies of Th to Cm missed by up to 1 eV per atom.", "The states at the Fermi level are averaged over about 0.1 eV.", "A label such as Co1 counts that element's sites, in the structure's order.", "Our list of phases has no other structure of this formula, so none was compared.", "Few compounds of Pa have been made, so a missing competing phase is likelier than usual.", "r²SCAN puts the magnetic metals Cr, Fe and Co too low in energy beside many of their compounds, so one that has been made can seem unstable, most of all where that element is among its competing phases. In our tests, the formation energies of CoSb, Co₂P, Zr₂Co, HfCo₂, FeGe, FeSi and Cr₃Si lay about 0.1 to 0.2 eV per atom above measured ones, but those of Pt's alloys with Cr or Fe (CrPt₃, FePt, FePt₃ and Fe₃Pt) lay about as far below.", "Protactinium has no stable isotope, so this crystal is radioactive.", "DFT can miss strong correlation in the 5f bands of protactinium, so the real states at the Fermi level may be quite different.", "r²SCAN can give a metal moments that are too large, or that the real one lacks, and can choose the wrong order."], "caution": "Some of these results are doubtful; see the notes after them.", "values": {"formation_energy_eV_per_atom": -0.878, "energy_above_hull_meV_per_atom": 0, "cohesive_energy_eV_per_atom": 5.34, "band_gap_eV": 0.0, "states_at_fermi_level_per_eV_per_atom": 0.37, "unenhanced_sommerfeld_coefficient_mJ_per_K2_per_mol_of_atoms": 0.87, "density_g_per_cm3": 10.11, "volume_Å3_per_atom": 14.13, "magnetic_order": "antiferromagnetic", "kind_of_order_is_decided_in_this_method": false, "net_moment_μB_per_formula_unit": 0.0, "formation_energy_with_spin_orbit_eV_per_atom": -0.889, "band_gap_with_spin_orbit_eV": 0.0, "states_at_fermi_level_with_spin_orbit_per_eV_per_atom": 0.37, "dimensions_of_bonding": 3, "is_polar": false, "nearest_neighbours_Å": {"Co–P": 2.19, "Co–Ga": 2.32, "Pa–P": 2.96}, "neighbours": {"Pa": "6 P (4 at 2.96 and 2 at 3.07 Å), 8 Co (4 at 2.98 and 4 at 2.99 Å) and 2 Ga at 3.07 Å [PaP₆ trigonal prism; 1 more P at 3.46 Å]", "Co1 and Co2": "4 P at 2.29 Å, 4 Co at 2.76 Å and 4 Pa at 2.99 Å [CoP₄ tetrahedron, angles 106 to 117°]", "Co3": "3 P (1 at 2.19 and 2 at 2.32 Å), 2 Ga at 2.32 Å and 4 Pa at 2.98 Å", "Ga": "4 Co at 2.32 Å, 4 P at 2.76 Å and 4 Pa at 3.07 Å", "P1": "4 Co at 2.32 Å, 4 Ga at 2.76 Å and 4 Pa at 3.07 Å [distorted PCo₄Ga₄Pa₄ cuboctahedron]", "P2": "5 Co (1 at 2.19 and 4 at 2.29 Å) and 4 Pa at 2.96 Å"}, "shortest_distances_of_other_pairs_Å": {"Pa–Pa": 3.91, "Ga–Ga": 3.91}, "lowest_mixture_of_other_formulas": [{"formula": "Pa3Co4P4", "space_group": "Immm", "share_of_atoms": 0.55, "formation_energy_eV_per_atom": -1.048, "structure_is_from": "OQMD"}, {"formula": "PaCo2P2", "space_group": "P4/nmm", "share_of_atoms": 0.25, "formation_energy_eV_per_atom": -1.0, "structure_is_by_analogy": true}, {"formula": "CoGa", "space_group": "Pm-3m", "share_of_atoms": 0.2, "formation_energy_eV_per_atom": -0.189, "structure_is_from": "the Materials Project"}], "energy_above_that_mixture_meV_per_atom": -14}, "structure": {"cell": {"a": 3.905, "c": 9.268}, "sites": [["Pa", "2g", 0, 0.5, 0.2447], ["Co", "1a", 0, 0, 0], ["Co", "1b", 0.5, 0.5, 0], ["Co", "2g", 0, 0.5, 0.6354], ["Ga", "1c", 0.5, 0.5, 0.5], ["P", "1d", 0, 0, 0.5], ["P", "2g", 0, 0.5, 0.8716]], "relaxed_in": "r²SCAN", "before_relaxation": {"source": "a calculated one from the Alexandria database", "space_group": "P-4m2", "cell": {"a": 3.893, "c": 9.463}, "sites": [["Pa", "2g", 0, 0.5, 0.2447], ["Co", "1a", 0, 0, 0], ["Co", "1b", 0.5, 0.5, 0], ["Co", "2g", 0, 0.5, 0.6393], ["Ga", "1c", 0.5, 0.5, 0.5], ["P", "1d", 0, 0, 0.5], ["P", "2g", 0, 0.5, 0.8719]]}}, "notes_on_the_results": {"notes": ["Through its 6 P, Pa shares faces with 2 Pa, edges with 2 Pa, 9 Co and 2 Ga, and corners with 8 Pa (Pa–P–Pa 127 to 137°), 10 Co and 4 Ga. Through their 4 P, Co1 and Co2 each share edges with 4 Pa and 4 Co, and corners with 8 Pa and 8 Co (Co–P–Co 117 to 121°). Through its 3 P, Co3 shares edges with 5 Pa and 2 Ga, and corners with 2 Pa, 10 Co (Co–P–Co 107 to 121°) and 4 Ga. Through its 4 P, Ga shares edges with 4 Pa, 4 Co and 4 Ga, and corners with 8 Pa, 8 Co and 4 Ga (Ga–P–Ga 180°).", "The formation energy is relative to tetragonal Pa, ferromagnetic fcc Co (lower in r²SCAN than its usual form), α-Ga and black P (measured enthalpies usually start from red P or else from white P, which lies higher).", "The magnetic order is undecided, since the lowest states are too close to rank with confidence."]}, "run_times": {"relaxation_and_ground_state": ["The learned potential PET-OMat, first guess at the structure, which DFT may not use (10 atoms): 12 s on 4 vCPUs (Intel Xeon).", "r²SCAN single point, 3 runs (10 atoms): from 19 s (256 k-points, light settings) to 38 s (256 k-points, spin-polarised, light settings) on 4 vCPUs (Intel Xeon), summing to 83 s.", "r²SCAN single point, 9 runs (spin-polarised): from 31 s (20 atoms, 128 k-points, light settings) to 86 s (40 atoms, 64 k-points, light settings) on 16 vCPUs (Intel Xeon), summing to 7.2 min.", "r²SCAN relaxation (10 atoms, 256 k-points, spin-polarised, 6 steps): 26 s on 16 vCPUs (Intel Xeon).", "r²SCAN single point (10 atoms, 256 k-points, spin-polarised, light settings): 3.0 min on 4 vCPUs (Intel Xeon).", "r²SCAN single point (20 atoms, 128 k-points, spin-polarised, light settings): 74 s on 16 vCPUs (Intel Xeon).", "r²SCAN single point with band energies (20 atoms, 324 k-points, bands at 111 k-points, spin-polarised): 1.9 min on 16 vCPUs (Intel Xeon).", "r²SCAN single point with density of states (20 atoms, 98 k-points, 784-point k-mesh for the density of states, spin-polarised): 48 s on 16 vCPUs (Intel Xeon).", "r²SCAN+SOC single point with density of states (20 atoms, 98 k-points, 784-point k-mesh for the density of states): 2.3 min on 16 vCPUs (Intel Xeon).", "Together these used 4.0 vCPU-hours."]}}